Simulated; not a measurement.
{"formula": "ZnMo2O7", "space_group": "P2_1", "property": "point defect", "of": {"defect": "Mo on Zn's site"}, "method": {"name": "HSE06 supercell at one k-point, with the atoms held where r²SCAN left them after a search in PBEsol, and corrected for its size", "program": "VASP 6.6.1, with our DFT code for the band gap and the permittivities, and pydefect 0.10.1 for the correction"}, "notes": ["Charges from +4 to −2 were calculated, in a supercell of 60 atoms whose images lie 9.8 Å apart. There, at one mean-value k-point, away from Γ, VASP relaxed 30 defect structures with PBEsol, and then, with r²SCAN, the best at each charge that the defect held. A relaxation stops, often at its first step in the second functional, once it is predicted to gain under 4 meV more in the first or 8 meV in the second, and that gain is counted. One that runs out of steps may have up to 50 meV left. The size correction (after Kumagai and Oba) uses a static permittivity of 6.3 to 8.3 by axis.", "Where Mo has a partly filled d or f shell, its levels are less sure, since its structures and spins come from semilocal functionals, and a hybrid too can misplace such a shell.", "Each charge's spin was chosen at a k-point that splits degenerate levels, and in PBEsol unless another came close there, so a higher one may be the true one. Only the nearest neighbours are listed, so longer bonds may be left out.", "The remaining notes are on the crystal's structure and ground state.", "In a wide-gap oxide of Ti, V, Nb, Ta, Mo or W, the gap in r²SCAN is typically 0 to 15% below the measured edge of absorption, by our tests."], "caution": "Some of these results are doubtful; see the notes after them.", "structure": {"cell": {"a": 5.303, "b": 8.843, "c": 7.757, "beta": 84.76}, "sites": [["Zn", "2a", 0.148, 0, 0.3988], ["Mo", "2a", 0.3249, 0.4749, 0.8893], ["Mo", "2a", 0.3853, 0.6155, 0.3385], ["O", "2a", 0.0248, 0.5058, 0.8195], ["O", "2a", 0.1965, 0.4894, 0.4658], ["O", "2a", 0.2543, 0.7882, 0.409], ["O", "2a", 0.3099, 0.0889, 0.5983], ["O", "2a", 0.4023, 0.2853, 0.8654], ["O", "2a", 0.3266, 0.5333, 0.1191], ["O", "2a", 0.4558, 0.0772, 0.244]], "relaxed_in": "r²SCAN", "starting_structure": "a calculated one from the Alexandria database"}, "values": {"host_band_gap_eV": 4.85, "stable_charges": [4, 3, 2, 1, 0, -1], "transition_levels": [{"charges": "+4/+3", "above_valence_band_eV": 1.59, "below_conduction_band_eV": 3.26}, {"charges": "+3/+2", "above_valence_band_eV": 1.95, "below_conduction_band_eV": 2.9}, {"charges": "+2/+1", "above_valence_band_eV": 2.62, "below_conduction_band_eV": 2.23}, {"charges": "+1/0", "above_valence_band_eV": 3.93, "below_conduction_band_eV": 0.93}, {"charges": "0/-1", "above_valence_band_eV": 4.24, "below_conduction_band_eV": 0.61}]}, "ground_state": {"method": "r²SCAN", "program": "our DFT code", "energy_above_hull_meV_per_atom": 52, "magnetic_order": "none"}, "notes_on_the_results": {"notes": ["VASP then ran HSE06 on seven of the defect's structures and on the perfect cell, with the atoms held. Those are the states that were stable in r²SCAN or might become so, with any other spin that lay lowest in PBEsol but that neither of the two could hold, and the hybrid hasn't tested any other charge. The valence-band top is the perfect cell's highest level, moved by r²SCAN's step from its k-point to the true top, and the gap of 4.9 eV is HSE06's by our DFT code.", "As the Fermi level rises through the gap, the defect's charge goes from +4 to +3, then +2, then +1, then 0, then −1. (+4/+3) lies 1.59 eV above the valence-band top and 3.26 eV below the conduction-band bottom. (+3/+2) lies 1.95 eV above the valence-band top and 2.90 eV below the conduction-band bottom. (+2/+1) lies 2.62 eV above the valence-band top and 2.23 eV below the conduction-band bottom. (+1/0) lies 3.93 eV above the valence-band top and 0.93 eV below the conduction-band bottom. (0/−1) lies 4.24 eV above the valence-band top and 0.61 eV below the conduction-band bottom.", "Counting from the valence-band top, the study from r²SCAN's energies, in the same gap, has (+4/+3) at 1.73 eV; (+3/+2) at 1.99 eV; (+2/+1) at 2.63 eV; (+1/0) at 3.80 eV; (0/−1) at 4.25 eV.", "At a charge of +4, it has 5 O at 1.74 to 2.07 Å, where Zn had 5 O at 1.96 to 2.05 Å. At a charge of +3, with one unpaired electron and 75% of the atoms' spin on one Mo, it has 5 O at 1.73 to 2.02 Å, where Zn had 5 O at 1.96 to 2.05 Å. At a charge of +2, with two unpaired electrons and 73% of the atoms' spin on one Mo, it has 5 O at 1.81 to 2.07 Å, where Zn had 5 O at 1.96 to 2.05 Å. At a charge of +1, with three unpaired electrons and 69% of the atoms' spin on one Mo, it has 5 O at 1.89 to 2.05 Å, where Zn had 5 O at 1.96 to 2.05 Å. At a charge of 0, with two unpaired electrons and 62% of the atoms' spin on one Mo, it has 5 O at 1.92 to 2.01 Å, where Zn had 5 O at 1.96 to 2.05 Å.", "At a charge of +4, HSE06 leaves a force of 1.8 eV/Å, net of any in the perfect cell, on an atom, so that state might gain up to some tenths of an eV by relaxing.", "In the study in r²SCAN, the last electron at a charge of −1 is bound hardly more deeply, if at all, than one that traps itself in the perfect crystal, which gains 0.72 eV with its self-interaction avoided. So it may belong or pass to the host, and that charge may not be stable. In such a compound of Mo, HSE06's gap may be too wide as well as too narrow, and the levels' depths err with it.", "The remaining notes are on the crystal's structure and ground state.", "The crystal's relaxation moved far from the starting structure."], "on_the_method": {"known_error": "This sort of defect wasn't checked systematically, but donors' levels deeper than 0.1 eV were 0.3 eV from measured ones on average, and anion vacancies' 0.5 eV."}}, "run_times": {"this_property": ["Our DFT code, r²SCAN single point (20 atoms, 36 k-points): 18 s on 4 vCPUs (AMD EPYC).", "Our DFT code, HSE06 single point with band energies (20 atoms, 20 k-points, bands at 4 k-points): 2.8 min on 16 vCPUs (Intel Xeon).", "Our DFT code, r²SCAN single point with band energies (20 atoms, 60 k-points, bands at 4 k-points): 26 s on 4 vCPUs (AMD EPYC).", "Our DFT code, r²SCAN DFPT Γ-point phonons, permittivity and Born charges with their ground state (20 atoms, 36 k-points, further k-points of its own for the field's response): 78 s on 16 vCPUs (AMD EPYC).", "pydefect, finite-size charge corrections, 36 runs: 1 to 4 s each on 4 vCPUs, summing to 89 s.", "Its runs, timed or not, include those on the perfect crystal, and the semilocal search for the defect's structures."]}}